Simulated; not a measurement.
{"formula": "Cs2Ga2As2O7", "space_group": "Imm2", "property": "effective masses", "method": {"name": "r²SCAN without spin–orbit coupling or phonons, as the bare bands' conductivity masses, averaged over each edge's carriers at 300 K", "program": "The DFT code and BoltzTraP2 26.3.1", "known_error": "We have no test on bands as narrow as its holes', whose masses depend strongly on the functional, and whose real carriers often hop as small polarons, while in our tests the electrons' masses of 12 semiconductors were 8% off HSE06's."}, "notes": ["A carrier's mass is the harmonic mean over directions.", "The distance to the next band is the least at one k-point, among the states within 0.1 eV of the edge.", "Values are capped at 50 mₑ. A heavier mass is only rough, and the interpolation's noise can make it far too light.", "Coordinates of k are in the reciprocal axes of the conventional cell.", "The remaining notes are on the crystal's structure and ground state.", "The gap in r²SCAN is typically 20 to 30% too narrow, by our tests."], "structure": {"cell": {"a": 5.556, "b": 10.225, "c": 8.997}, "sites": [["Cs", "2a", 0, 0, 0], ["Cs", "2b", 0, 0.5, 0.152], ["Ga", "4d", 0, 0.1623, 0.4062], ["As", "4d", 0, 0.2917, 0.7297], ["O", "2a", 0, 0, 0.3278], ["O", "4d", 0, 0.1538, 0.6112], ["O", "8e", 0.2387, 0.2385, 0.846]], "relaxed_in": "r²SCAN", "starting_structure": "a calculated one, made by putting other elements into a structure from the Materials Project or the Crystallography Open Database and relaxing it with the learned potential PET-OMat"}, "values": {"electron_mass_mₑ": 1.1, "electron_masses_by_direction_mₑ": {"along a": 0.72, "along b": 1.4, "along c": 1.8}, "electron_density_of_states_mass_mₑ": 1.8, "effective_density_of_conduction_states_at_300_K_per_cm3": 5.8e+19, "conduction_bottom_at": "near k = (0, 0, 0.72)", "distance_to_the_next_conduction_band_eV": 0.76, "hole_mass_mₑ": 3.7, "hole_masses_by_direction_mₑ": {"along b": 1.4, "along a": 12, "along c": "over 50"}, "hole_density_of_states_mass_mₑ": 10, "effective_density_of_valence_states_at_300_K_per_cm3": 8.3e+20, "valence_top_at": "zone-boundary point k = (0.5, 0, 0.5)", "distance_to_the_next_valence_band_eV": 0.28}, "ground_state": {"method": "r²SCAN", "program": "dft", "energy_above_hull_meV_per_atom": 0, "magnetic_order": "none"}, "notes_on_the_results": {"notes": ["Holes, whose edge lies at the zone-boundary point k = (0.5, 0, 0.5): 1.39 mₑ along b, 11.7 along a and 130 along c, with a harmonic mean of 3.69. Their density-of-states mass, with all bands and valleys, is 10.3 mₑ. At the edge's own wavevector, the next band lies 0.47 eV lower. Among the states within 0.1 eV of the edge, that vertical distance falls to about 0.28 eV."]}, "run_times": {"this_property": ["r²SCAN single point with band energies, 2 runs (13 atoms, 45 k-points): 15 s (bands at 1 k-point) and 37 s (bands at 51 k-points) on 4 vCPUs (Intel Xeon).", "r²SCAN single point with band energies, 4 runs (13 atoms, 45 k-points): from 25 s (bands at 253 k-points) to 43 s (bands at 288 k-points) on 16 vCPUs (Intel Xeon), summing to 2.4 min.", "BoltzTraP2, band interpolation and Boltzmann transport (13 atoms, 3 bands, 552 irreducible k-points): 5 s on 4 vCPUs (AMD EPYC).", "Together these used 42 vCPU-minutes."]}}